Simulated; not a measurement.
{"series": "Core levels of the products of the adsorption of N2O on Ge(100)", "what_changes": "how the surface is ended", "about": "These values are gathered from the members' own records, and the series may have further members that aren't given here. A pair of members is compared in the methods that have both. The methods disagree on it if two put it in opposite orders, each by more than any stated margin, and it's otherwise too close to tell if one is within that margin. Signs are counted likewise. A percentage is null where the mean size is within the margin. Agreement between methods doesn't show that they're right.", "quantities": [{"quantity": "O 1s binding energy from the clean face's vacuum level, in eV", "methods_and_checks": ["Plane-wave PAW DFT in VASP 6.6.1, as the difference of total energies with and without a core hole, corrected on a surface for the hole's periodic images. Each functional takes the same structure, which r²SCAN+rVV10 in our DFT code relaxed, mostly from a learned potential's proposal. Each element's binding energies are tied to one measured line, so the functionals' agreement on their size shows little, and it's their changes between members that test them. The runs have a frozen core, and on our test molecules r²SCAN's 2p shifts of Al, Si, P and S were on average 6 to 7% larger than all-electron PySCF's, by up to 0.6 eV, and some metals' were off by as large a share or more. A small shift whose initial- and final-state parts nearly cancel can be off by a larger one. A member with unlike atoms of an element gives the sort that its note names. Unless the quantity names an element, that atom can be of another element from one member to the next, as the one that binds comes first. Outside metals each face has its own zero, its vacuum level, so a change of binding energy between faces includes that of their potentials, and spectra wouldn't show it as it stands. Members can differ in their site and coverage, and their own records have the known errors."], "members": [{"member": "bare Ge(100), with buckled dimers (p(2×2))", "note": "1s of O, bonded to 2 Ge of the surface", "r²SCAN": 534.76, "HSE06": 534.66, "PBEsol": 534.87}, {"member": "Ge(100)-(2×1), with one OH and one H on each dimer, and every OH on the same side of the row", "note": "1s of O, bonded to 2 Ge of the surface", "r²SCAN": 534.88, "HSE06": 534.84, "PBEsol": 534.97}], "agreement": {"margin": 0.1, "all methods": {"on_each_member's_sign": {"agree": 2, "disagree": 0}, "on_each_pair's_order": {"agree": 0, "disagree": 0, "too_close_to_tell": 1}}, "HSE06 against r²SCAN": {"on_each_member's_sign": {"agree": 2, "disagree": 0}, "on_each_pair's_order": {"agree": 1, "disagree": 0}, "mean_difference": -0.07, "mean_absolute_difference_as_percent_of_the_mean_size": 0.0, "mean_absolute_difference_in_changes_between_members_as_percent_of_their_mean_size": 50.0}, "PBEsol against r²SCAN": {"on_each_member's_sign": {"agree": 2, "disagree": 0}, "on_each_pair's_order": {"agree": 0, "disagree": 0, "too_close_to_tell": 1}, "mean_difference": 0.1, "mean_absolute_difference_as_percent_of_the_mean_size": 0.0, "mean_absolute_difference_in_changes_between_members_as_percent_of_their_mean_size": 16.7}}}, {"quantity": "shift from free N2O's O bonded to N, in eV", "methods_and_checks": ["Plane-wave PAW DFT in VASP 6.6.1, as the difference of total energies with and without a core hole, corrected on a surface for the hole's periodic images. Each functional takes the same structure, which r²SCAN+rVV10 in our DFT code relaxed, mostly from a learned potential's proposal. Each element's binding energies are tied to one measured line, so the functionals' agreement on their size shows little, and it's their changes between members that test them. The runs have a frozen core, and on our test molecules r²SCAN's 2p shifts of Al, Si, P and S were on average 6 to 7% larger than all-electron PySCF's, by up to 0.6 eV, and some metals' were off by as large a share or more. A small shift whose initial- and final-state parts nearly cancel can be off by a larger one. A member with unlike atoms of an element gives the sort that its note names. Unless the quantity names an element, that atom can be of another element from one member to the next, as the one that binds comes first. Outside metals each face has its own zero, its vacuum level, so a change of binding energy between faces includes that of their potentials, and spectra wouldn't show it as it stands. Members can differ in their site and coverage, and their own records have the known errors."], "members": [{"member": "bare Ge(100), with buckled dimers (p(2×2))", "note": "1s of O, bonded to 2 Ge of the surface; counted from free N2O's O bonded to N", "r²SCAN": -7.05, "HSE06": -7.02, "PBEsol": -6.95}, {"member": "Ge(100)-(2×1), with one OH and one H on each dimer, and every OH on the same side of the row", "note": "1s of O, bonded to 2 Ge of the surface; counted from free N2O's O bonded to N", "r²SCAN": -6.93, "HSE06": -6.85, "PBEsol": -6.85}], "agreement": {"margin": 0.1, "all methods": {"on_each_member's_sign": {"agree": 2, "disagree": 0}, "on_each_pair's_order": {"agree": 0, "disagree": 0, "too_close_to_tell": 1}}, "HSE06 against r²SCAN": {"on_each_member's_sign": {"agree": 2, "disagree": 0}, "on_each_pair's_order": {"agree": 1, "disagree": 0}, "mean_difference": 0.055, "mean_absolute_difference_as_percent_of_the_mean_size": 0.8, "mean_absolute_difference_in_changes_between_members_as_percent_of_their_mean_size": 41.7}, "PBEsol against r²SCAN": {"on_each_member's_sign": {"agree": 2, "disagree": 0}, "on_each_pair's_order": {"agree": 0, "disagree": 0, "too_close_to_tell": 1}, "mean_difference": 0.09, "mean_absolute_difference_as_percent_of_the_mean_size": 1.3, "mean_absolute_difference_in_changes_between_members_as_percent_of_their_mean_size": 16.7}}}, {"quantity": "N 1s binding energy from the clean face's vacuum level, in eV", "methods_and_checks": ["Plane-wave PAW DFT in VASP 6.6.1, as the difference of total energies with and without a core hole, corrected on a surface for the hole's periodic images. Each functional takes the same structure, which r²SCAN+rVV10 in our DFT code relaxed, mostly from a learned potential's proposal. Each element's binding energies are tied to one measured line, so the functionals' agreement on their size shows little, and it's their changes between members that test them. The runs have a frozen core, and on our test molecules r²SCAN's 2p shifts of Al, Si, P and S were on average 6 to 7% larger than all-electron PySCF's, by up to 0.6 eV, and some metals' were off by as large a share or more. A small shift whose initial- and final-state parts nearly cancel can be off by a larger one. A member with unlike atoms of an element gives the sort that its note names. Unless the quantity names an element, that atom can be of another element from one member to the next, as the one that binds comes first. Outside metals each face has its own zero, its vacuum level, so a change of binding energy between faces includes that of their potentials, and spectra wouldn't show it as it stands. Members can differ in their site and coverage, and their own records have the known errors."], "members": [{"member": "bare Ge(100), with buckled dimers (p(2×2))", "note": "1s of N in N2 (which has no bond to the surface), bonded to N; its own record has a doubt. Its energy was slow to settle, probably as electrons drifted into a level that the hole pulls down, so every functional's value may include some or all of that transfer.", "r²SCAN": 405.62, "HSE06": 406.04, "PBEsol": 405.38}, {"member": "Ge(100)-(2×1), with one OH and one H on each dimer, and every OH on the same side of the row", "note": "1s of N in N2 (which has no bond to the surface), bonded to N; its own record has a doubt. Its energy was slow to settle, probably as electrons drifted into a level that the hole pulls down, so every functional's value may include some or all of that transfer.", "r²SCAN": 406.15, "HSE06": 406.59}], "agreement": {"margin": 0.1, "all methods": {"on_each_member's_sign": {"agree": 2, "disagree": 0}, "on_each_pair's_order": {"agree": 1, "disagree": 0}}, "HSE06 against r²SCAN": {"on_each_member's_sign": {"agree": 2, "disagree": 0}, "on_each_pair's_order": {"agree": 1, "disagree": 0}, "mean_difference": 0.43, "mean_absolute_difference_as_percent_of_the_mean_size": 0.1, "mean_absolute_difference_in_changes_between_members_as_percent_of_their_mean_size": 3.8}}}, {"quantity": "shift from free N2O's N bonded to N, in eV", "methods_and_checks": ["Plane-wave PAW DFT in VASP 6.6.1, as the difference of total energies with and without a core hole, corrected on a surface for the hole's periodic images. Each functional takes the same structure, which r²SCAN+rVV10 in our DFT code relaxed, mostly from a learned potential's proposal. Each element's binding energies are tied to one measured line, so the functionals' agreement on their size shows little, and it's their changes between members that test them. The runs have a frozen core, and on our test molecules r²SCAN's 2p shifts of Al, Si, P and S were on average 6 to 7% larger than all-electron PySCF's, by up to 0.6 eV, and some metals' were off by as large a share or more. A small shift whose initial- and final-state parts nearly cancel can be off by a larger one. A member with unlike atoms of an element gives the sort that its note names. Unless the quantity names an element, that atom can be of another element from one member to the next, as the one that binds comes first. Outside metals each face has its own zero, its vacuum level, so a change of binding energy between faces includes that of their potentials, and spectra wouldn't show it as it stands. Members can differ in their site and coverage, and their own records have the known errors."], "members": [{"member": "bare Ge(100), with buckled dimers (p(2×2))", "note": "1s of N in N2 (which has no bond to the surface), bonded to N; counted from free N2O's N bonded to N; its own record has a doubt. Its energy was slow to settle, probably as electrons drifted into a level that the hole pulls down, so every functional's value may include some or all of that transfer.", "r²SCAN": -2.9, "HSE06": -2.69, "PBEsol": -3.09}, {"member": "Ge(100)-(2×1), with one OH and one H on each dimer, and every OH on the same side of the row", "note": "1s of N in N2 (which has no bond to the surface), bonded to N; counted from free N2O's N bonded to N; its own record has a doubt. Its energy was slow to settle, probably as electrons drifted into a level that the hole pulls down, so every functional's value may include some or all of that transfer.", "r²SCAN": -2.37, "HSE06": -2.13}], "agreement": {"margin": 0.1, "all methods": {"on_each_member's_sign": {"agree": 2, "disagree": 0}, "on_each_pair's_order": {"agree": 1, "disagree": 0}}, "HSE06 against r²SCAN": {"on_each_member's_sign": {"agree": 2, "disagree": 0}, "on_each_pair's_order": {"agree": 1, "disagree": 0}, "mean_difference": 0.225, "mean_absolute_difference_as_percent_of_the_mean_size": 8.5, "mean_absolute_difference_in_changes_between_members_as_percent_of_their_mean_size": 5.7}}}, {"quantity": "shift from the substrate's own line, of a surface atom that the species has changed, in eV", "methods_and_checks": ["Plane-wave PAW DFT in VASP 6.6.1, as the difference of total energies with and without a core hole, corrected on a surface for the hole's periodic images. Each functional takes the same structure, which r²SCAN+rVV10 in our DFT code relaxed, mostly from a learned potential's proposal. Each element's binding energies are tied to one measured line, so the functionals' agreement on their size shows little, and it's their changes between members that test them. The runs have a frozen core, and on our test molecules r²SCAN's 2p shifts of Al, Si, P and S were on average 6 to 7% larger than all-electron PySCF's, by up to 0.6 eV, and some metals' were off by as large a share or more. A small shift whose initial- and final-state parts nearly cancel can be off by a larger one. A member with unlike atoms of an element gives the sort that its note names. Unless the quantity names an element, that atom can be of another element from one member to the next, as the one that binds comes first. Outside metals each face has its own zero, its vacuum level, so a change of binding energy between faces includes that of their potentials, and spectra wouldn't show it as it stands. Members can differ in their site and coverage, and their own records have the known errors."], "members": [{"member": "bare Ge(100), with buckled dimers (p(2×2))", "note": "3d5/2 of surface Ge bonded to 2 Ge, and to O of the species; the mean of 1 at 0.06 and 1 at 0.66 in r²SCAN; its own record has a doubt. At least one line's energy was slow to settle, probably as electrons drifted into a level that the hole pulls down, so every functional's value may include some or all of that transfer.", "r²SCAN": 0.36, "HSE06": 0.44, "PBEsol": 0.34}, {"member": "Ge(100)-(2×1), with one OH and one H on each dimer, and every OH on the same side of the row", "note": "3d5/2 of surface Ge bonded to O and 2 Ge, and to O of the species", "r²SCAN": 0.93, "HSE06": 0.93, "PBEsol": 0.86}], "agreement": {"margin": 0.1, "all methods": {"on_each_member's_sign": {"agree": 2, "disagree": 0}, "on_each_pair's_order": {"agree": 1, "disagree": 0}}, "HSE06 against r²SCAN": {"on_each_member's_sign": {"agree": 2, "disagree": 0}, "on_each_pair's_order": {"agree": 1, "disagree": 0}, "mean_difference": 0.04, "mean_absolute_difference_as_percent_of_the_mean_size": 6.2, "mean_absolute_difference_in_changes_between_members_as_percent_of_their_mean_size": 14.0}, "PBEsol against r²SCAN": {"on_each_member's_sign": {"agree": 2, "disagree": 0}, "on_each_pair's_order": {"agree": 1, "disagree": 0}, "mean_difference": -0.045, "mean_absolute_difference_as_percent_of_the_mean_size": 7.0, "mean_absolute_difference_in_changes_between_members_as_percent_of_their_mean_size": 8.8}}}]}